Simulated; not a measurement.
{"series": "On surfaces of ZrF₄, a metal atom takes 4 C₂H₅ in exchange for the surface's halide", "what_changes": "the face or the site", "about": "These values are gathered from the members' own records, and the series may have further members that aren't given here. A pair of members is compared in the methods that have both. The methods disagree on it if two put it in opposite orders, each by more than any stated margin, and it's otherwise too close to tell if one is within that margin. Signs are counted likewise. A percentage is null where the mean size is within the margin. Agreement between methods doesn't show that they're right.", "quantities": [{"quantity": "the energy to take up the last ligand from its acid, in eV", "methods_and_checks": ["A model of a step in thermal atomic layer etching. Materials and reagents are varied systematically, so this pair needn't be a known or workable etch. Each value is the energy of its equation's right side less the left, so a large positive one is a very unfavourable step. What isn't in square brackets is a gas. Each gas is the one written molecule, though some would condense or form dimers, as those of Al and Ga do strongly. Plane-wave PAW DFT, with no zero-point terms. Learned potentials proposed the structures, r²SCAN+rVV10 converged them, and any other method is a single point on those. RPBE has no dispersion term, so can put a state that dispersion binds, as it does a large adsorbed molecule, far too high. This sort missed our check against the temperatures at which chlorosilanes and TiCl₄ begin to etch fluoride powders, which tests only an order. Over 17 cases, the energy of an atom's whole removal from one flat face in r²SCAN+rVV10 put 28 of 38 like pairs (74%) in the measured order, where the mark was 75% and chance gives 50%. Those cases rest on seven slabs, and no other ligand or sort of surface was tested. With two or more ligands on the atom, one search alone can miss a far lower form. "], "members": [{"member": "amorphous ZrF₄", "note": "[Zr with 3 C₂H₅] + C₂H₆ → [Zr with 4 C₂H₅] + HF. With 3 C₂H₅, a form with a ligand on a neighbouring atom may lie lower. With 4 C₂H₅, a form with a ligand on a neighbouring atom may lie lower. With 4 C₂H₅, a ligand is mainly bonded to a neighbouring Zr atom. Its own record lists a doubt.", "r²SCAN+rVV10": 3.08, "HSE06-D3(BJ)": 2.92, "rev-vdW-DF2": 2.96, "RPBE": 3.34, "ωB97M-V": 3.08}, {"member": "β-ZrF₄(-111)", "note": "[Zr with 3 C₂H₅] + C₂H₆ → [Zr with 4 C₂H₅] + HF. With 3 C₂H₅, a form with a ligand on a neighbouring atom may lie lower. With 4 C₂H₅, a ligand is mainly bonded to a neighbouring Zr atom. By DFT, the surface with 4 C₂H₅ on its Zr atom and 4 F fewer is metastable by about 0.3 eV.", "r²SCAN+rVV10": 3.15, "HSE06-D3(BJ)": 2.87, "rev-vdW-DF2": 2.99, "ωB97M-V": 3.2}, {"member": "β-ZrF₄(100)", "note": "[Zr with 3 C₂H₅] + C₂H₆ → [Zr with 4 C₂H₅] + HF. With 3 C₂H₅, a form with a ligand on a neighbouring atom may lie lower. With 4 C₂H₅, a form with a ligand on a neighbouring atom may lie lower. With 4 C₂H₅, a ligand is mainly bonded to a neighbouring Zr atom. With 4 C₂H₅, the bonding C of one lies under the surface, and no way there was calculated. So that state's energy isn't that of binding on top.", "r²SCAN+rVV10": 3.12, "HSE06-D3(BJ)": 3.1, "rev-vdW-DF2": 3.08, "RPBE": 3.85, "ωB97M-V": 3.17}, {"member": "β-ZrF₄(100) with one added ZrF₄ unit", "note": "[Zr with 3 C₂H₅] + C₂H₆ → [Zr with 4 C₂H₅] + HF. It starts from a rebuilt surface, 0.06 eV below the prepared one in r²SCAN+rVV10, in which the Zr atom has 6 F as neighbours. HSE06-D3(BJ), rev-vdW-DF2 and above all RPBE put the prepared surface below the rebuilt one, which shifts their values wherever only one side is rebuilt. With 3 C₂H₅, a form with a ligand on a neighbouring atom may lie lower. With 3 C₂H₅, a ligand is mainly bonded to a neighbouring Zr atom. With 4 C₂H₅, a form with a ligand on a neighbouring atom may lie lower. With 4 C₂H₅, the Zr atom has moved 2.1 Å from its place in the rebuilt surface.", "r²SCAN+rVV10": 3.2, "HSE06-D3(BJ)": 3.06, "rev-vdW-DF2": 3.07, "RPBE": 3.28, "ωB97M-V": 3.2}]}, {"quantity": "the energy for the atom to leave with its ligands, in eV", "methods_and_checks": ["A model of a step in thermal atomic layer etching. Materials and reagents are varied systematically, so this pair needn't be a known or workable etch. Each value is the energy of its equation's right side less the left, so a large positive one is a very unfavourable step. What isn't in square brackets is a gas. Each gas is the one written molecule, though some would condense or form dimers, as those of Al and Ga do strongly. Plane-wave PAW DFT, with no zero-point terms. Learned potentials proposed the structures, r²SCAN+rVV10 converged them, and any other method is a single point on those. RPBE has no dispersion term, so can put a state that dispersion binds, as it does a large adsorbed molecule, far too high. This sort missed our check against the temperatures at which chlorosilanes and TiCl₄ begin to etch fluoride powders, which tests only an order. Over 17 cases, the energy of an atom's whole removal from one flat face in r²SCAN+rVV10 put 28 of 38 like pairs (74%) in the measured order, where the mark was 75% and chance gives 50%. Those cases rest on seven slabs, and no other ligand or sort of surface was tested. With two or more ligands on the atom, one search alone can miss a far lower form. "], "members": [{"member": "amorphous ZrF₄", "note": "[Zr with 4 C₂H₅] → [vacancy] + Zr(C₂H₅)₄. With 4 C₂H₅, a form with a ligand on a neighbouring atom may lie lower. With 4 C₂H₅, a ligand is mainly bonded to a neighbouring Zr atom. Its own record lists a doubt.", "r²SCAN+rVV10": 2.4, "HSE06-D3(BJ)": 2.36, "rev-vdW-DF2": 1.95, "ωB97M-V": 2.35}, {"member": "β-ZrF₄(-111)", "note": "[Zr with 4 C₂H₅] → [vacancy] + Zr(C₂H₅)₄. With 4 C₂H₅, a ligand is mainly bonded to a neighbouring Zr atom. By DFT, the surface with 4 C₂H₅ on its Zr atom and 4 F fewer is metastable by about 0.3 eV.", "r²SCAN+rVV10": 1.81, "HSE06-D3(BJ)": 1.72, "rev-vdW-DF2": 1.19, "ωB97M-V": 1.69}, {"member": "β-ZrF₄(100)", "note": "[Zr with 4 C₂H₅] → [vacancy] + Zr(C₂H₅)₄. With 4 C₂H₅, a form with a ligand on a neighbouring atom may lie lower. With 4 C₂H₅, a ligand is mainly bonded to a neighbouring Zr atom. With 4 C₂H₅, the bonding C of one lies under the surface, and no way there was calculated. So that state's energy isn't that of binding on top.", "r²SCAN+rVV10": 2.49, "HSE06-D3(BJ)": 2.09, "rev-vdW-DF2": 1.55, "ωB97M-V": 2.5}, {"member": "β-ZrF₄(100) with one added ZrF₄ unit", "note": "[Zr with 4 C₂H₅] → [vacancy] + Zr(C₂H₅)₄. It starts from a rebuilt surface, 0.06 eV below the prepared one in r²SCAN+rVV10, in which the Zr atom has 6 F as neighbours. HSE06-D3(BJ), rev-vdW-DF2 and above all RPBE put the prepared surface below the rebuilt one, which shifts their values wherever only one side is rebuilt. With 4 C₂H₅, a form with a ligand on a neighbouring atom may lie lower. With 4 C₂H₅, the Zr atom has moved 2.1 Å from its place in the rebuilt surface.", "r²SCAN+rVV10": 2.05, "HSE06-D3(BJ)": 1.79, "rev-vdW-DF2": 1.42, "RPBE": -1.0, "ωB97M-V": 2.02}]}, {"quantity": "the energy of the whole removal from this site, in eV", "methods_and_checks": ["A model of a step in thermal atomic layer etching. Materials and reagents are varied systematically, so this pair needn't be a known or workable etch. Each value is the energy of its equation's right side less the left, so a large positive one is a very unfavourable step. What isn't in square brackets is a gas. Each gas is the one written molecule, though some would condense or form dimers, as those of Al and Ga do strongly. Plane-wave PAW DFT, with no zero-point terms. Learned potentials proposed the structures, r²SCAN+rVV10 converged them, and any other method is a single point on those. RPBE has no dispersion term, so can put a state that dispersion binds, as it does a large adsorbed molecule, far too high. This sort missed our check against the temperatures at which chlorosilanes and TiCl₄ begin to etch fluoride powders, which tests only an order. Over 17 cases, the energy of an atom's whole removal from one flat face in r²SCAN+rVV10 put 28 of 38 like pairs (74%) in the measured order, where the mark was 75% and chance gives 50%. Those cases rest on seven slabs, and no other ligand or sort of surface was tested. With two or more ligands on the atom, one search alone can miss a far lower form. "], "members": [{"member": "amorphous ZrF₄", "note": "[surface] + 4 C₂H₆ → [vacancy] + Zr(C₂H₅)₄ + 4 HF. Its own record lists a doubt.", "r²SCAN+rVV10": 13.27, "HSE06-D3(BJ)": 12.58, "rev-vdW-DF2": 12.48, "RPBE": 11.69, "ωB97M-V": 13.16}, {"member": "β-ZrF₄(-111)", "note": "[surface] + 4 C₂H₆ → [vacancy] + Zr(C₂H₅)₄ + 4 HF.", "r²SCAN+rVV10": 13.04, "HSE06-D3(BJ)": 12.26, "rev-vdW-DF2": 12.11, "RPBE": 10.87, "ωB97M-V": 12.93}, {"member": "β-ZrF₄(100)", "note": "[surface] + 4 C₂H₆ → [vacancy] + Zr(C₂H₅)₄ + 4 HF.", "r²SCAN+rVV10": 13.74, "HSE06-D3(BJ)": 12.94, "rev-vdW-DF2": 12.66, "RPBE": 11.0, "ωB97M-V": 13.68}, {"member": "β-ZrF₄(100) with one added ZrF₄ unit", "note": "[surface] + 4 C₂H₆ → [vacancy] + Zr(C₂H₅)₄ + 4 HF. It starts from a rebuilt surface, 0.06 eV below the prepared one in r²SCAN+rVV10, in which the Zr atom has 6 F as neighbours. HSE06-D3(BJ), rev-vdW-DF2 and above all RPBE put the prepared surface below the rebuilt one, which shifts their values wherever only one side is rebuilt.", "r²SCAN+rVV10": 12.39, "HSE06-D3(BJ)": 11.38, "rev-vdW-DF2": 11.3, "RPBE": 9.48, "ωB97M-V": 12.31}], "agreement": {"margin": 0.03, "all methods but RPBE": {"on_each_member's_sign": {"agree": 4, "disagree": 0}, "on_each_pair's_order": {"agree": 6, "disagree": 0}}, "all methods": {"on_each_member's_sign": {"agree": 4, "disagree": 0}, "on_each_pair's_order": {"agree": 5, "disagree": 1}}, "HSE06-D3(BJ) against r²SCAN+rVV10": {"on_each_member's_sign": {"agree": 4, "disagree": 0}, "on_each_pair's_order": {"agree": 6, "disagree": 0}, "mean_difference": -0.82, "mean_absolute_difference_as_percent_of_the_mean_size": 6.3, "mean_absolute_difference_in_changes_between_members_as_percent_of_their_mean_size": 22.9}, "rev-vdW-DF2 against r²SCAN+rVV10": {"on_each_member's_sign": {"agree": 4, "disagree": 0}, "on_each_pair's_order": {"agree": 6, "disagree": 0}, "mean_difference": -0.972, "mean_absolute_difference_as_percent_of_the_mean_size": 7.4, "mean_absolute_difference_in_changes_between_members_as_percent_of_their_mean_size": 24.5}, "ωB97M-V against r²SCAN+rVV10": {"on_each_member's_sign": {"agree": 4, "disagree": 0}, "on_each_pair's_order": {"agree": 6, "disagree": 0}, "mean_difference": -0.09, "mean_absolute_difference_as_percent_of_the_mean_size": 0.7, "mean_absolute_difference_in_changes_between_members_as_percent_of_their_mean_size": 4.2}, "RPBE against r²SCAN+rVV10": {"on_each_member's_sign": {"agree": 4, "disagree": 0}, "on_each_pair's_order": {"agree": 5, "disagree": 1}, "mean_difference": -2.35, "mean_absolute_difference_as_percent_of_the_mean_size": 17.9, "mean_absolute_difference_in_changes_between_members_as_percent_of_their_mean_size": 106.5}}}, {"quantity": "the energy to take up the last ligand from another reagent, in eV", "methods_and_checks": ["A model of a step in thermal atomic layer etching. Materials and reagents are varied systematically, so this pair needn't be a known or workable etch. Each value is the energy of its equation's right side less the left, so a large positive one is a very unfavourable step. What isn't in square brackets is a gas. Each gas is the one written molecule, though some would condense or form dimers, as those of Al and Ga do strongly. Plane-wave PAW DFT, with no zero-point terms. Learned potentials proposed the structures, r²SCAN+rVV10 converged them, and any other method is a single point on those. RPBE has no dispersion term, so can put a state that dispersion binds, as it does a large adsorbed molecule, far too high. This sort missed our check against the temperatures at which chlorosilanes and TiCl₄ begin to etch fluoride powders, which tests only an order. Over 17 cases, the energy of an atom's whole removal from one flat face in r²SCAN+rVV10 put 28 of 38 like pairs (74%) in the measured order, where the mark was 75% and chance gives 50%. Those cases rest on seven slabs, and no other ligand or sort of surface was tested. With two or more ligands on the atom, one search alone can miss a far lower form. "], "members": [{"member": "amorphous ZrF₄", "note": "[Zr with 3 C₂H₅] + Zn(C₂H₅)₂ → [Zr with 4 C₂H₅] + ZnF(C₂H₅). With 3 C₂H₅, a form with a ligand on a neighbouring atom may lie lower. With 4 C₂H₅, a form with a ligand on a neighbouring atom may lie lower. With 4 C₂H₅, a ligand is mainly bonded to a neighbouring Zr atom. Its own record lists a doubt.", "r²SCAN+rVV10": 1.76, "HSE06-D3(BJ)": 1.7, "rev-vdW-DF2": 1.7, "RPBE": 2.06, "ωB97M-V": 1.81}, {"member": "β-ZrF₄(-111)", "note": "[Zr with 3 C₂H₅] + Zn(C₂H₅)₂ → [Zr with 4 C₂H₅] + ZnF(C₂H₅). With 3 C₂H₅, a form with a ligand on a neighbouring atom may lie lower. With 4 C₂H₅, a ligand is mainly bonded to a neighbouring Zr atom. By DFT, the surface with 4 C₂H₅ on its Zr atom and 4 F fewer is metastable by about 0.3 eV.", "r²SCAN+rVV10": 1.83, "HSE06-D3(BJ)": 1.66, "rev-vdW-DF2": 1.72, "ωB97M-V": 1.94}, {"member": "β-ZrF₄(100)", "note": "[Zr with 3 C₂H₅] + Zn(C₂H₅)₂ → [Zr with 4 C₂H₅] + ZnF(C₂H₅). With 3 C₂H₅, a form with a ligand on a neighbouring atom may lie lower. With 4 C₂H₅, a form with a ligand on a neighbouring atom may lie lower. With 4 C₂H₅, a ligand is mainly bonded to a neighbouring Zr atom. With 4 C₂H₅, the bonding C of one lies under the surface, and no way there was calculated. So that state's energy isn't that of binding on top.", "r²SCAN+rVV10": 1.8, "HSE06-D3(BJ)": 1.88, "rev-vdW-DF2": 1.81, "RPBE": 2.57, "ωB97M-V": 1.91}, {"member": "β-ZrF₄(100) with one added ZrF₄ unit", "note": "[Zr with 3 C₂H₅] + Zn(C₂H₅)₂ → [Zr with 4 C₂H₅] + ZnF(C₂H₅). It starts from a rebuilt surface, 0.06 eV below the prepared one in r²SCAN+rVV10, in which the Zr atom has 6 F as neighbours. HSE06-D3(BJ), rev-vdW-DF2 and above all RPBE put the prepared surface below the rebuilt one, which shifts their values wherever only one side is rebuilt. With 3 C₂H₅, a form with a ligand on a neighbouring atom may lie lower. With 3 C₂H₅, a ligand is mainly bonded to a neighbouring Zr atom. With 4 C₂H₅, a form with a ligand on a neighbouring atom may lie lower. With 4 C₂H₅, the Zr atom has moved 2.1 Å from its place in the rebuilt surface.", "r²SCAN+rVV10": 1.89, "HSE06-D3(BJ)": 1.85, "rev-vdW-DF2": 1.81, "RPBE": 2.0, "ωB97M-V": 1.94}]}, {"quantity": "the energy of the whole removal from this site by that reagent, in eV", "methods_and_checks": ["A model of a step in thermal atomic layer etching. Materials and reagents are varied systematically, so this pair needn't be a known or workable etch. Each value is the energy of its equation's right side less the left, so a large positive one is a very unfavourable step. What isn't in square brackets is a gas. Each gas is the one written molecule, though some would condense or form dimers, as those of Al and Ga do strongly. Plane-wave PAW DFT, with no zero-point terms. Learned potentials proposed the structures, r²SCAN+rVV10 converged them, and any other method is a single point on those. RPBE has no dispersion term, so can put a state that dispersion binds, as it does a large adsorbed molecule, far too high. This sort missed our check against the temperatures at which chlorosilanes and TiCl₄ begin to etch fluoride powders, which tests only an order. Over 17 cases, the energy of an atom's whole removal from one flat face in r²SCAN+rVV10 put 28 of 38 like pairs (74%) in the measured order, where the mark was 75% and chance gives 50%. Those cases rest on seven slabs, and no other ligand or sort of surface was tested. With two or more ligands on the atom, one search alone can miss a far lower form. "], "members": [{"member": "amorphous ZrF₄", "note": "[surface] + 4 Zn(C₂H₅)₂ → [vacancy] + Zr(C₂H₅)₄ + 4 ZnF(C₂H₅). Its own record lists a doubt.", "r²SCAN+rVV10": 7.99, "HSE06-D3(BJ)": 7.71, "rev-vdW-DF2": 7.41, "RPBE": 6.56, "ωB97M-V": 8.12}, {"member": "β-ZrF₄(-111)", "note": "[surface] + 4 Zn(C₂H₅)₂ → [vacancy] + Zr(C₂H₅)₄ + 4 ZnF(C₂H₅).", "r²SCAN+rVV10": 7.76, "HSE06-D3(BJ)": 7.39, "rev-vdW-DF2": 7.05, "RPBE": 5.75, "ωB97M-V": 7.88}, {"member": "β-ZrF₄(100)", "note": "[surface] + 4 Zn(C₂H₅)₂ → [vacancy] + Zr(C₂H₅)₄ + 4 ZnF(C₂H₅).", "r²SCAN+rVV10": 8.47, "HSE06-D3(BJ)": 8.07, "rev-vdW-DF2": 7.59, "RPBE": 5.87, "ωB97M-V": 8.63}, {"member": "β-ZrF₄(100) with one added ZrF₄ unit", "note": "[surface] + 4 Zn(C₂H₅)₂ → [vacancy] + Zr(C₂H₅)₄ + 4 ZnF(C₂H₅). It starts from a rebuilt surface, 0.06 eV below the prepared one in r²SCAN+rVV10, in which the Zr atom has 6 F as neighbours. HSE06-D3(BJ), rev-vdW-DF2 and above all RPBE put the prepared surface below the rebuilt one, which shifts their values wherever only one side is rebuilt.", "r²SCAN+rVV10": 7.12, "HSE06-D3(BJ)": 6.51, "rev-vdW-DF2": 6.23, "ωB97M-V": 7.26}]}]}